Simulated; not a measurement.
{"formula": "NbTe4", "space_group": "P4/mcc", "property": "vacancy", "of": {"defect": "Nb vacancy", "charge": 0}, "method": {"name": "r²SCAN+rVV10 supercell, relaxed in a fixed cell", "program": "dft", "known_error": "In 25 pure metals the vacancy's energy was 0.3 eV from the measured one on average and up to 1.1 eV off; no alloy or metallic compound was checked, and of magnetic compounds only two oxides, whose O vacancies were 0.3 and 0.9 eV too high."}, "notes": ["The values leave out spin–orbit coupling.", "The remaining notes are on the crystal's structure and ground state.", "A real form can lie above another if it is made at high pressure or temperature. DFT can also misrank two forms, as r²SCAN puts rutile above anatase, and hcp Co above bcc."], "structure": {"cell": {"a": 6.54, "c": 6.884}, "sites": [["Nb", "2a", 0, 0, 0.25], ["Te", "8m", 0.1424, 0.3258, 0]], "relaxed_in": "r²SCAN+rVV10", "starting_structure": "a calculated one from the Materials Project"}, "values": {"formation_energy_with_its_atom_put_in_its_element_eV": null, "element_as": null, "change_of_net_moment_muB": null}, "ground_state": {"method": "r²SCAN+rVV10", "program": "dft", "energy_above_hull_meV_per_atom": 18, "magnetic_order": "none"}, "notes_on_the_results": {"notes": ["Its energy isn't settled. The crystal itself has a lower form, into which the defect lets it relax. With the atom put back, the supercell of 50 atoms relaxes to 12 meV per atom under the crystal, or 0.58 eV in all. There Nb has moved furthest, by 0.30 Å, and to within 0.1 Å the space group is P-1. In a supercell of 50 atoms that repeats every 9.5 Å, the calculation gave 2.84 eV for the vacancy, against bcc Nb (space group Im-3m). The vacancy is set against the supercell relaxed without it, which lies 0.58 eV under the undistorted crystal. A lone vacancy's energy in this crystal may be very different, so nothing here counts as a value. A learned potential (PET-OMat) gave DFT its first guess.", "The remaining notes are on the crystal's structure and ground state.", "The crystal lies 18 meV per atom above another structure of this formula, one from the Materials Project in space group P4/ncc."]}, "run_times": {"this_property": ["The learned potential PET-OMat, relaxations of a supercell with a vacancy (49 atoms, 1 defect position): 40 s on 16 vCPUs (AMD EPYC).", "r²SCAN+rVV10 relaxation in a fixed cell, 3 runs (12 k-points): from 75 s (50 atoms, 6 steps) to 1.9 min (49 atoms, 10 steps) on 16 vCPUs (AMD EPYC), summing to 4.5 min.", "r²SCAN+rVV10 single point, 9 runs: from 40 s (49 atoms, 12 k-points) to 3.7 min (49 atoms, 112 k-points) on 16 vCPUs (AMD EPYC), summing to 17 min.", "r²SCAN+rVV10 single point (10 atoms, 60 k-points): 8 s on 4 vCPUs (AMD EPYC).", "Together these used 5.9 vCPU-hours.", "Its runs, timed or not, include those on the perfect crystal, but not any shared ones behind its element's energy."]}}